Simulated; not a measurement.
{"formula": "K2GeBr2Cl2", "space_group": "I4/mmm", "property": "orbital make-up of the electronic states", "method": {"name": "r²SCAN+rVV10, with Löwdin's projections of the states", "program": "our DFT code", "known_error": "In our tests on 61 crystals, our DFT code and VASP agreed within 0.05 eV on a centre and 1 point on a share nine times in ten, but another choice of orbitals often changes a share by 10 to 60% of itself, and typically moves a centre by 0.1 eV, or by 0.3 for an early metal's d and 0.7 for a metal's p."}, "notes": ["Our DFT code projects the states on free atoms' orbitals, made orthogonal by Löwdin's method, and our own script averages over energy, so counts and shares are approximate.", "A shell's centre is the mean energy of the middle 80% of its filled states, over all its element's atoms, and its marks are the means around their 10% and 90% points. Its count includes its share of the bonds, so a formally empty shell has one too.", "Energies are from the valence-band top, and states are counted down to −17 eV. A shell may have gaps between its marks, so its centre is a mean and needn't be a level. Weight in a distant band can pull a mark far out, and the centre too.", "The shares of the highest filled and the lowest empty state are means over any states that are degenerate with them. Those within 0.3 eV can differ, since a flatter band nearby can outweigh that state.", "The rest of the states lies in shells that aren't named, such as most elements' outer s, or in no orbital, as between the atoms. Most metals' empty p shells aren't projected on, so their neighbours' counts and shares take in part of that weight.", "These states are calculated without spin–orbit coupling, which would split Br 4p.", "The remaining notes are on the crystal's structure and ground state.", "The gap of a halide in r²SCAN+rVV10 is typically 25 to 35% too narrow, by our tests."], "structure": {"cell": {"a": 5.121, "c": 16.476}, "sites": [["K", "4e", 0, 0, 0.3647], ["Ge", "2a", 0, 0, 0], ["Br", "4e", 0, 0, 0.1688], ["Cl", "4c", 0, 0.5, 0]], "relaxed_in": "r²SCAN+rVV10", "starting_structure": "a calculated one from the Open Quantum Materials Database"}, "values": {"filled_shells": {"K 3p": {"electrons_per_atom": 6.0, "centre_eV": -14.09, "lower_mark_eV": -14.1, "upper_mark_eV": -14.0}, "Ge 4s": {"electrons_per_atom": 1.9, "centre_eV": -6.87, "lower_mark_eV": -11.2, "upper_mark_eV": -1.2}, "Ge 4p": {"electrons_per_atom": 1.6, "centre_eV": null, "lower_mark_eV": null, "upper_mark_eV": -2.9}, "Br 4p": {"electrons_per_atom": 5.6, "centre_eV": -2.76, "lower_mark_eV": -4.0, "upper_mark_eV": -2.1}, "Cl 3p": {"electrons_per_atom": 5.5, "centre_eV": -4.19, "lower_mark_eV": -6.4, "upper_mark_eV": -2.9}}, "shares_within_0.3_eV_of_the_valence_band_top_percent": {"Cl 3p": 38, "Ge 4s": 37, "Br 4p": 17, "Ge 4p": 5, "the rest": 4}, "shares_within_0.3_eV_of_the_conduction_band_bottom_percent": {"Ge 4p": 77, "Br 4p": 3, "Cl 3p": 2, "the rest": 17}, "shares_of_the_highest_filled_state_percent": {"Cl 3p": 43, "Ge 4s": 40, "Br 4p": 15, "the rest": 2}, "shares_of_the_lowest_empty_state_percent": {"Ge 4p": 78, "Br 4p": 3, "the rest": 19}}, "ground_state": {"method": "r²SCAN+rVV10", "program": "our DFT code", "energy_above_hull_meV_per_atom": 40, "magnetic_order": "none"}, "notes_on_the_results": {"notes": ["Part of Ge 4p lies far down, among the s bands, which pull its lower mark down to −16.3 eV, and can pull its centre too, which comes out at −6.61 eV, so neither is given as a value.", "The highest energy at which K 3p holds most of the states is −13.98 eV, and the next band begins 4.00 eV above that."]}, "run_times": {"this_property": ["Our DFT code, r²SCAN+rVV10 single point with density of states (7 atoms, 5×5×5 k-mesh, 12×12×12 k-mesh for the density of states): 11 s on 16 vCPUs (Intel Xeon)."]}}